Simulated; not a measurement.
{"formula": "Y3Fe", "space_group": "Cmcm", "property": "orbital make-up of the electronic states", "method": {"name": "r²SCAN, with Löwdin's projections of the states", "program": "our DFT code", "known_error": "In our tests on 61 crystals, our DFT code and VASP agreed within 0.05 eV on a centre and 1 point on a share nine times in ten, but another choice of orbitals often changes a share by 10 to 60% of itself, and typically moves a centre by 0.1 eV, or by 0.3 for an early metal's d and 0.7 for a metal's p."}, "notes": ["Our DFT code projects the states on free atoms' orbitals, made orthogonal by Löwdin's method, and our own script averages over energy, so counts and shares are approximate.", "A shell's centre is the mean energy of the middle 80% of its filled states, over all its element's atoms, and its marks are the means around their 10% and 90% points. Its count includes its share of the bonds, so a formally empty shell has one too.", "Energies are from the Fermi level, and states are counted down to −12 eV, or −17 for Y 4d. A shell may have gaps between its marks, so its centre is a mean and needn't be a level. Weight in a distant band can pull a mark far out, and the centre too.", "Densities of states are of both spins, and are converged to about 5%, except beside narrow peaks and in dips. Those at the Fermi level are averaged over about 0.1 eV, so beside a steep edge they take in its tail.", "The rest of the states lies in shells that aren't named, such as most elements' outer s, or in no orbital, as between the atoms. Most metals' empty p shells aren't projected on, so their neighbours' counts and shares take in part of that weight.", "The d shell of Y is wide enough to take in part of the neighbours' states, so its weight in the filled states and at the Fermi level can be too high.", "The remaining notes are on the crystal's structure and ground state.", "r²SCAN puts the magnetic metals Cr, Fe and Co too low in energy beside many of their compounds, so one that has been made can seem unstable, most of all where that element is among its competing phases.", "r²SCAN can give a metal moments that are too large, or that the real one lacks, and can choose the wrong order."], "structure": {"cell": {"a": 3.831, "b": 12.4, "c": 9.181}, "sites": [["Y", "4c", 0, 0.0696, 0.25], ["Y", "8f", 0, 0.3567, 0.0621], ["Fe", "4c", 0, 0.7415, 0.25]], "relaxed_in": "r²SCAN", "starting_structure": "a calculated one from the Alexandria database"}, "values": {"filled_shells": {"Y 4d": {"electrons_per_atom": 2.1, "centre_eV": -1.22, "lower_mark_eV": -2.7, "upper_mark_eV": -0.3}, "Fe 3d": {"electrons_per_atom": 6.8, "centre_eV": -2.11, "lower_mark_eV": -2.9, "upper_mark_eV": -0.5}}, "states_at_the_fermi_level_per_eV_per_atom": 0.7, "mean_states_per_eV_per_atom_in_ranges_from_the_fermi_level": {"−1.5 to 0 eV": 1.19, "−0.3 to 0 eV": 1.08, "0 to 0.3 eV": 0.65, "0 to 1.5 eV": 1.24}, "shares_at_the_fermi_level_percent": {"Y 4d": 74, "Fe 3d": 10, "the rest": 16}, "states_at_the_fermi_level_per_eV_per_atom_of_its_element": {"Y 4d": 0.69, "Fe 3d": 0.28}}, "ground_state": {"method": "r²SCAN", "program": "our DFT code", "energy_above_hull_meV_per_atom": 103, "magnetic_order": "antiferromagnetic"}, "notes_on_the_results": {"notes": ["Within 1.5 eV of the Fermi level the density of states, per eV and atom and averaged over about 0.1 eV, is highest (1.89) at −0.70 eV. It stays above half of that from −0.97 to −0.12 eV. Within 1.5 eV of the Fermi level it is lowest (0.60) at +0.20 eV."]}, "run_times": {"this_property": ["Our DFT code, r²SCAN single point with density of states (8 atoms, 400 k-points, 2,268-point k-mesh for the density of states, spin-polarised): 2.5 min on 16 vCPUs (AMD EPYC)."]}}